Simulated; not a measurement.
{"formula": "GdTa3O9", "space_group": "P2_1/m", "property": "surface energy and band edges", "of": {"face": "(1 0 -2)", "termination": "2 O, with 2 O at 0.31 Å and O at 0.75 Å beneath it as cut"}, "method": {"name": "r²SCAN on a slab, with HSE06 for the band edges that are marked so", "program": "dft", "known_error": "Magnets with a gap are untested, and on ten faces of other crystals ionisation energies were on average 0.8 eV too low in r²SCAN and 0.4 eV off in HSE06, and up to 1.7 and 1.1 too low."}, "notes": ["The slab was started in the crystal's magnetic order, and no other was tried at the face.", "The band edges are the crystal's own, and leave out the face's states in the gap.", "The moments are sizes, for each element's outermost atoms, however deep those lie. Each is within a sphere whose radius is about 0.4 of its atom's shortest bond, so a change in that bond at the face changes the value by that alone.", "The cut breaks 8.1 Ta–O (2.02 Å) and 2.0 Gd–O (2.37 Å) bonds per nm², for the two new faces together.", "The slab's atoms weren't shaken in DFT, so any distortion that orders the orbitals at the face may have been missed. In our tests with a U on six faces whose ions have a choice of orbitals, shaking lowered two surface energies, by 12 and 23%.", "The slab is bare and stoichiometric. A learned potential (PET-OMat, with Tb for Gd) chose its cut and starting positions, from which r²SCAN relaxed it, with its middle held. A reconstruction may have been missed.", "The values leave out spin–orbit coupling.", "The remaining notes are on the crystal's structure and ground state.", "In a wide-gap oxide of Ti, V, Nb, Ta, Mo or W, the gap in r²SCAN is typically 0 to 15% below the measured edge of absorption, by our tests.", "r²SCAN can choose the wrong magnetic order, or give one to a crystal that really has none."], "caution": "The crystal's structure or ground state is in some doubt; see the notes after the results.", "structure": {"cell": {"a": 5.313, "b": 7.485, "c": 8.223, "beta": 92.44}, "sites": [["Gd", "2e", 0.0338, 0.25, 0.4349], ["Ta", "2a", 0, 0, 0], ["Ta", "4f", 0.4729, 0.0074, 0.6984], ["O", "2e", 0.0947, 0.25, 0.9807], ["O", "2e", 0.3422, 0.25, 0.657], ["O", "2e", 0.4295, 0.25, 0.3122], ["O", "4f", 0.1506, 0.5613, 0.7855], ["O", "4f", 0.2616, 0.5409, 0.467], ["O", "4f", 0.3226, 0.5536, 0.1204]], "relaxed_in": "r²SCAN", "starting_structure": "a calculated one from the Materials Project", "slab": {"atoms": 156, "thickness_A": 19.9, "surface_cell": {"a": 7.48, "b": 13.16, "gamma": 90.0}}}, "values": {"surface_energy_J_per_m2": 0.92, "ionisation_energy_eV": 7.88, "electron_affinity_eV": 4.03, "ionisation_energy_hse06_eV": 8.64, "electron_affinity_hse06_eV": 3.75, "gap_at_face_eV": 3.01, "filled_surface_states_above_valence_top_eV": 0.84, "tensile_surface_stress_averaged_over_directions_N_per_m": 1.2, "outer_atoms_move_out_from_slab_middle_A": {"O": -0.07}, "moment_within_spheres_of_topmost_atoms_μB": {"Gd": 6.87}, "their_moment_within_spheres_in_the_crystal_μB": {"Gd": 6.89}}, "ground_state": {"method": "r²SCAN", "program": "dft", "energy_above_hull_meV_per_atom": 0, "magnetic_order": "antiferromagnetic", "kind_of_order_is_decided_in_this_method": false}, "notes_on_the_results": {"notes": ["Another cut of this face gives 0.92 J/m².", "The remaining notes are on the crystal's structure and ground state.", "Learned potentials relaxed some other structures of this formula and put them higher, and DFT didn't calculate them, so one may still be lower.", "The magnetic order is undecided, since the lowest states are too close to rank with confidence."]}, "run_times": {"this_property": ["The learned potential PET-OMat, first guess at the structure, which DFT may not use (26 atoms): 11 s on 4 vCPUs (AMD EPYC).", "The learned potential PET-OMat, screening and relaxations of candidate slabs, 4 runs: from 2.0 min (at most 96 atoms, 1 face) to 8.5 min (at most 200 atoms, 5 faces) on 16 vCPUs (AMD EPYC), summing to 19 min.", "r²SCAN relaxation in a fixed cell, 10 runs (spin-polarised, cell with vacuum): from 1.8 min (52 atoms, 12 k-points, 7 steps) to 11 min (156 atoms, 6 k-points, 8 steps) on 16 vCPUs (AMD EPYC), summing to 56 min.", "r²SCAN single point, 17 runs (spin-polarised): from 19 s (26 atoms, 36 k-points) to 4.4 min (156 atoms, 6 k-points, cell with vacuum) on 16 vCPUs (AMD EPYC), summing to 31 min.", "r²SCAN single point (26 atoms, 48 k-points, spin-polarised): 83 s on 4 vCPUs (AMD EPYC).", "r²SCAN single point with band energies, 5 runs (spin-polarised, cell with vacuum): from 3.1 min (78 atoms, 12 k-points, bands at 22 k-points) to 10 min (156 atoms, 6 k-points, bands at 14 k-points) on 16 vCPUs (AMD EPYC), summing to 35 min.", "r²SCAN single point with band energies, 2 runs (26 atoms, bands at 1 k-point, spin-polarised): 31 s (16 k-points) and 40 s (24 k-points) on 4 vCPUs (AMD EPYC).", "HSE06 single point with band energies (26 atoms, 16 k-points, bands at 3 k-points, spin-polarised): 84 s on 16 vCPUs (AMD EPYC).", "HSE06 single point, 4 runs (spin-polarised, cell with vacuum): from 59 min (104 atoms, 2 k-points) to 83 min (78 atoms, 4 k-points) on 32 vCPUs (AMD EPYC), summing to 4.5 h.", "HSE06 single point (52 atoms, 6 k-points, spin-polarised, cell with vacuum): 35 min on 16 vCPUs (AMD EPYC).", "Together these used 192 vCPU-hours.", "These runs were for 5 cuts of its faces together."]}}